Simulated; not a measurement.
{"formula": "Ga2CrCl8", "space_group": "C2/m", "property": "refractive index and optical absorption", "method": {"name": "r²SCAN+U+rVV10 by independent particles, moved to HSE06's gap, without excitons, local fields, phonons or spin–orbit coupling", "program": "dft", "known_error": "We have no test on magnets, and in our tests on 54 other crystals with direct gaps over 1.2 eV, it missed the refractive index measured below the gap by 3% on average."}, "notes": ["In a magnet one shift for all transitions is crude, and those within an ion's own shell, which colour many such crystals, are missing. Local fields would lower the index and the absorption most for light polarised perpendicular to its chains.", "The onsets share the error of HSE06's gap. In our tests on 44 magnetic insulators of 3d metals, HSE06 missed the measured gap, mostly an edge of absorption, by 0.7 eV on average, and was usually too wide.", "The remaining notes are on the crystal's structure and ground state.", "In our tests on five chlorides and bromides, the gap in r²SCAN with a U was up to 1.5 eV too narrow.", "r²SCAN+U+rVV10 can choose the wrong magnetic order, or give one to a crystal that really has none."], "caution": "Some of these results are doubtful; see the notes after them.", "values": {"refractive_index_at_long_wavelengths": 1.71, "electronic_permittivity": 2.93, "refractive_index_at_589_nm": 1.73, "refractive_index_at_589_nm_by_polarisation": {"along b": 1.7, "at 43° from a": 1.74, "at 42° from c": 1.77}, "birefringence_at_long_wavelengths": 0.069, "birefringence_at_589_nm": 0.074, "abbe_number": 44, "onset_of_direct_absorption_at_1_per_μm_eV": 3.54, "onset_above_band_gap_eV": 0.05, "onset_of_direct_absorption_at_10_per_μm_eV": 6.69, "direct_absorption_at_589_nm_per_μm": 0, "efficiency_of_an_ideal_solar_cell_0.5_μm_thick_by_direct_absorption_percent": 0.3}, "structure": {"cell": {"a": 12.73, "b": 7.494, "c": 6.018, "beta": 90.07}, "sites": [["Ga", "4i", 0.1833, 0, 0.6269], ["Cr", "2a", 0, 0, 0], ["Cl", "4i", 0.1786, 0, 0.2673], ["Cl", "4i", 0.3409, 0, 0.7444], ["Cl", "8j", 0.0848, 0.2204, 0.7685]], "relaxed_in": "r²SCAN+U+rVV10 (U = 1 eV on Cr)", "starting_structure": "a calculated one from the Alexandria database"}, "ground_state": {"method": "r²SCAN+U+rVV10", "program": "dft", "energy_above_hull_meV_per_atom": 0, "magnetic_order": "antiferromagnetic"}, "notes_on_the_results": {"notes": ["Every transition is moved up by 1.73 eV, which makes the least direct gap 3.54 eV, as in HSE06. The band gap in HSE06 is 3.49 eV, and without phonons nothing is absorbed between the two.", "The transition across r²SCAN+U+rVV10's least direct gap is weak: its Kane energy 2|p|²/m is 0.02 eV, as a mean over polarisations. No transition at that point up to 3.0 eV higher has a mean Kane energy of 1 eV.", "Some polarisation reaches 1 per μm at 3.54 eV, but from 3.65 to 4.52 eV none does, and only at 5.56 eV do they all. The first polarisation lies along a and the last along b, 90° apart. In between, the strongest absorption falls back to 0.00 per μm, at 3.84 eV.", "Up to 11 eV, the mean ε₂, smoothed by 0.1 eV, has peaks of 0.37 at 5.6 eV and 3.6 at 10.0 eV.", "A weaker band lies below the main absorption, and the onset at 1 per μm may be either's.", "The remaining notes are on the crystal's structure and ground state.", "The crystal's relaxation moved far from the starting structure."]}, "run_times": {"this_property": ["HSE06 single point with band energies (22 atoms, 18 k-points, bands at 7 k-points, spin-polarised): 46 s on 32 vCPUs (Intel Xeon).", "r²SCAN+U+rVV10 single point with independent-particle optics (22 atoms, 75 k-points, 210 bands, k·p interpolation between the k-points, spin-polarised): 2.1 min on 16 vCPUs (Intel Xeon).", "r²SCAN+U+rVV10 single point with independent-particle optics (22 atoms, 75 k-points, 1 k-point for the optics, 49 empty bands, spin-polarised): 77 s on 16 vCPUs (Intel Xeon).", "Together these used 78 vCPU-minutes."]}}